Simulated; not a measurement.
{"formula": "K2Ag2PuSe4", "space_group": "C2/m", "property": "orbital make-up of the electronic states", "method": {"name": "r²SCAN+rVV10, with Löwdin's projections of the states", "program": "our DFT code", "known_error": "In our tests on 61 crystals, our DFT code and VASP agreed within 0.05 eV on a centre and 1 point on a share nine times in ten, but another choice of orbitals often changes a share by 10 to 60% of itself, and typically moves a centre by 0.1 eV, or by 0.3 for an early metal's d and 0.7 for a metal's p."}, "notes": ["Our DFT code projects the states on free atoms' orbitals, made orthogonal by Löwdin's method, and our own script averages over energy, so counts and shares are approximate.", "A shell's centre is the mean energy of the middle 80% of its filled states, over all its element's atoms, and its marks are the means around their 10% and 90% points. Its count includes its share of the bonds, so a formally empty shell has one too.", "Energies are from the valence-band top, and states are counted down to −12 eV, or −17 for K 3p, Pu 6d and Se 4p. A shell may have gaps between its marks, so its centre is a mean and needn't be a level. Weight in a distant band can pull a mark far out, and the centre too.", "In reality the 5f states of Pu are much changed by spin–orbit coupling and by correlation, which are left out, so their figures are only a rough guide.", "The shares of the highest filled and the lowest empty state are means over any states that are degenerate with them. Those within 0.3 eV can differ, since a flatter band nearby can outweigh that state.", "The rest of the states lies in shells that aren't named, such as most elements' outer s, or in no orbital, as between the atoms. Most metals' empty p shells aren't projected on, so their neighbours' counts and shares take in part of that weight.", "The d shell of Pu is wide enough to take in part of the neighbours' states, so its weight in the filled states can be too high.", "These states are calculated without spin–orbit coupling, which would split Se 4p.", "The remaining notes are on the crystal's structure and ground state.", "A partly filled 5f shell has several states in r²SCAN, and a calculation can end in one that is up to 0.1 eV per atom above the lowest, with another gap and another ranking of the magnetic orders.", "r²SCAN puts the filled 5f levels of plutonium too high and the empty ones too low, so the real gap may be much wider than r²SCAN's.", "r²SCAN+rVV10 can choose the wrong magnetic order, or give one to a crystal that really has none."], "caution": "The crystal's structure or ground state is in some doubt; see the notes after the results.", "structure": {"cell": {"a": 15.29, "b": 4.216, "c": 7.842, "beta": 110.57}, "sites": [["K", "4i", 0.1342, 0, 0.5719], ["Ag", "4i", 0.3179, 0, 0.0168], ["Pu", "2a", 0, 0, 0], ["Se", "4i", 0.1952, 0, 0.2038], ["Se", "4i", 0.4908, 0, 0.2428]], "relaxed_in": "r²SCAN+rVV10", "starting_structure": "a calculated one from the Alexandria database"}, "values": {"filled_shells": {"K 3p": {"electrons_per_atom": 6.0, "centre_eV": -13.84, "lower_mark_eV": -14.0, "upper_mark_eV": -13.6}, "Ag 4d": {"electrons_per_atom": 9.8, "centre_eV": -3.83, "lower_mark_eV": -4.7, "upper_mark_eV": -1.8}, "Pu 6d": {"electrons_per_atom": 2.4, "centre_eV": null, "lower_mark_eV": null, "upper_mark_eV": -1.4}, "Pu 5f": {"electrons_per_atom": 5.1, "centre_eV": -1.42, "lower_mark_eV": -2.2, "upper_mark_eV": -0.5}, "Se 4p": {"electrons_per_atom": 4.7, "centre_eV": -2.24, "lower_mark_eV": -4.4, "upper_mark_eV": -0.7}}, "shares_within_0.3_eV_of_the_valence_band_top_percent": {"Se 4p": 58, "Pu 5f": 19, "Ag 4d": 18, "Pu 6d": 3, "the rest": 2}, "shares_within_0.3_eV_of_the_conduction_band_bottom_percent": {"Pu 5f": 76, "Se 4p": 18, "Ag 4d": 2, "Pu 6d": 1, "the rest": 3}, "shares_of_the_highest_filled_state_percent": {"Se 4p": 71, "Ag 4d": 19, "Pu 5f": 9, "the rest": 1}, "shares_of_the_lowest_empty_state_percent": {"Pu 5f": 92, "Se 4p": 7, "Ag 4d": 1, "the rest": 1}}, "ground_state": {"method": "r²SCAN+rVV10", "program": "our DFT code", "energy_above_hull_meV_per_atom": 0, "magnetic_order": "antiferromagnetic"}, "notes_on_the_results": {"notes": ["Part of Pu 6d lies far down, among the s bands, which pull its lower mark down to −12.5 eV, and can pull its centre too, which comes out at −4.31 eV, so neither is given as a value.", "The highest energy at which K 3p holds most of the states is −13.71 eV, and the next band begins 0.60 eV above that.", "The remaining notes are on the crystal's structure and ground state.", "The ground state's moments on plutonium are the spins alone, without the orbital moments that spin–orbit coupling brings. The real moments on plutonium, and their order, may be quite different, or they may vanish.", "The ground state's band edges weren't searched for again with spin–orbit coupling, so its gap with that may be too wide."]}, "run_times": {"this_property": ["Our DFT code, r²SCAN+rVV10 single point with density of states (18 atoms, 7×7×7 k-mesh, 14×14×14 k-mesh for the density of states, spin-polarised): 10 min on 16 vCPUs (AMD EPYC)."]}}